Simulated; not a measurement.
{"series": "WF4* → WF3* + F*, on the clean faces of conductors", "what_changes": "the face", "about": "These values are gathered from the members' own records, and the series may have further members that aren't given here. A pair of members is compared in the methods that have both. The methods disagree on it if two put it in opposite orders, each by more than any stated margin, and it's otherwise too close to tell if one is within that margin. Signs are counted likewise. A percentage is null where the mean size is within the margin. Agreement between methods doesn't show that they're right.", "quantities": [{"quantity": "the reaction's energy, in eV", "methods_and_checks": ["Plane-wave PAW DFT. rev-vdW-DF2 made the structures and vibrations, from starts that learned potentials proposed, and r²SCAN+rVV10, optB88-vdW and RPBE are single points on those structures. optB88-vdW is close kin to rev-vdW-DF2, so their agreement shows little, and RPBE has no dispersion, so it binds large fragments too weakly. A star marks what is adsorbed. Each fragment is alone in its cell on a clean face, where a film that grows is crowded and rough. Energies are electronic, with no zero-point energy unless they say so. Against 9 binding energies of H, O and small molecules on Ru, Rh and Ir, derived from measurements, the mean absolute error was 0.33 eV (29% of the mean size) in rev-vdW-DF2, 0.49 (43%) in r²SCAN+rVV10, 0.33 (29%) in optB88-vdW and 0.29 (25%) in RPBE. In rev-vdW-DF2, all of them were too strong. RPBE's error is mostly that of NH₃ and two alkanes, which it binds too weakly or not at all. In rev-vdW-DF2, 7 differences between them of over 0.2 eV (0.61 on average) were 25% off, and 100% had the right sign. So rev-vdW-DF2 missed our pass mark (0.2 eV and 25%, with differences under 50% off and 85% right in sign). Trends between faces are barely tested. No measured case had a halogen, a precursor or a large ligand, or was on Mo or a compound. In all 26 whole reactions that were checked against tabulated enthalpies (of metal halides, carbonyls and RuO₄), all four methods put the way from the gaseous precursor to the film too far uphill, by a mean 1.6 to 1.9 eV a molecule (47% to 57% of the mean size). Their spread doesn't show this error, and how it's shared among the steps is unknown."], "members": [{"member": "W(110)", "rev-vdW-DF2": -0.26, "r²SCAN+rVV10": -0.26, "optB88-vdW": -0.24, "RPBE": -0.27}, {"member": "tetragonal WSi₂(112)", "rev-vdW-DF2": -1.21, "r²SCAN+rVV10": -1.41, "optB88-vdW": -1.09, "RPBE": -1.09}], "agreement": {"margin": 0.05, "all methods but RPBE": {"on_each_member's_sign": {"agree": 2, "disagree": 0}, "on_each_pair's_order": {"agree": 1, "disagree": 0}}, "all methods": {"on_each_member's_sign": {"agree": 2, "disagree": 0}, "on_each_pair's_order": {"agree": 1, "disagree": 0}}, "r²SCAN+rVV10 against rev-vdW-DF2": {"on_each_member's_sign": {"agree": 2, "disagree": 0}, "on_each_pair's_order": {"agree": 1, "disagree": 0}, "mean_difference": -0.1, "mean_absolute_difference_as_percent_of_the_mean_size": 13.6, "mean_absolute_difference_in_changes_between_members_as_percent_of_their_mean_size": 21.1}, "optB88-vdW against rev-vdW-DF2": {"on_each_member's_sign": {"agree": 2, "disagree": 0}, "on_each_pair's_order": {"agree": 1, "disagree": 0}, "mean_difference": 0.07, "mean_absolute_difference_as_percent_of_the_mean_size": 9.5, "mean_absolute_difference_in_changes_between_members_as_percent_of_their_mean_size": 10.5}, "RPBE against rev-vdW-DF2": {"on_each_member's_sign": {"agree": 2, "disagree": 0}, "on_each_pair's_order": {"agree": 1, "disagree": 0}, "mean_difference": 0.055, "mean_absolute_difference_as_percent_of_the_mean_size": 8.8, "mean_absolute_difference_in_changes_between_members_as_percent_of_their_mean_size": 13.7}}}, {"quantity": "the barrier, as the rise from the reactants to the highest of them, the top and the products, in eV", "methods_and_checks": ["Plane-wave PAW DFT. rev-vdW-DF2 made the structures and vibrations, from starts that learned potentials proposed, and r²SCAN+rVV10, optB88-vdW and RPBE are single points on those structures. optB88-vdW is close kin to rev-vdW-DF2, so their agreement shows little, and RPBE has no dispersion, so it binds large fragments too weakly. A star marks what is adsorbed. Each fragment is alone in its cell on a clean face, where a film that grows is crowded and rough. Energies are electronic, with no zero-point energy unless they say so. Against 15 barriers of small molecules on Ru, Rh, Ir and NiAl, derived from measurements (three are those of functionals that match molecular beams, one of them RPBE), the mean absolute error was 0.41 eV (46% of the mean size) in rev-vdW-DF2, 0.50 (55%) in r²SCAN+rVV10, 0.35 (39%) in optB88-vdW and 0.16 (18%) in RPBE. On average rev-vdW-DF2 put the 7 from the gas 0.56 eV (77%) too low, the 5 splittings on the surface 0.29 eV (31%) too low and the 3 recombinations 0.28 eV (22%) too high. In rev-vdW-DF2, 29 differences between them of over 0.2 eV (0.87 on average) were 58% off, and 86% had the right sign. So rev-vdW-DF2 missed our pass mark (0.2 eV and 25%, with differences under 50% off and 85% right in sign). RPBE met it. Trends between faces are barely tested. No measured case had a halogen, a precursor or a large ligand, or was on Mo or a silicide. In all 26 whole reactions that were checked against tabulated enthalpies (of metal halides, carbonyls and RuO₄), all four methods put the way from the gaseous precursor to the film too far uphill, by a mean 1.6 to 1.9 eV a molecule (47% to 57% of the mean size). Their spread doesn't show this error, and how it's shared among the steps is unknown."]}]}